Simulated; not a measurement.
{"property": "binding energies and charge levels of a defect pair", "host": "monoclinic HfO₂", "formula": "HfO2", "space_group": "P2_1/c", "defect": "Ba on a site of Hf next to Sc on a site of Hf", "symbol": "Ba_Hf–Sc_Hf", "method": "The defects' values and the gaps are calculated by DFT, and not measured. The main ones are the hybrid HSE06's, with PBE0's and r²SCAN's beside them where those were obtained. The program is the DFT code, a plane-wave PAW code, at 420 eV, with one mean-value k-point in each supercell. In every functional the cell is held at r²SCAN's lattice, and the host's sites and the distances between them are r²SCAN's. At each charge r²SCAN relaxed many starts in the small cell (sites, bonds made or broken, spins and random moves), and the best of those in the main cell. HSE06 then relaxed the best few at the charges that might be stable, with further starts where a carrier might settle on one atom. PBE0, whose gap is wider, relaxed HSE06's lowest states again. Charged cells have Kumagai and Oba's correction (Phys. Rev. B 89, 195205), by our own code, with the static permittivity. Band edges are the perfect crystal's in the same functional, a hybrid's from a coarse mesh plus r²SCAN's change to a fine one, and they aren't shifted to the measured gap. As a check of the size, r²SCAN's lowest structures were relaxed again in the large cell. There is no spin–orbit coupling, dispersion term or vibrational energy. Each run's spin is collinear and fixed. Open shells with no net spin were tried only on dangling bonds in a covalent crystal, or where some moments had turned over by themselves. Holes on separate anions were mostly tried only with parallel spins, so their net spin is undecided.", "known_error": "Against 60 measured levels of pairs, most of them in Si and none a deep one in an oxide, this method's HSE06 missed by 0.09 eV on average and by at most 0.42, so close levels or spins may be in the wrong order, and 14 of the 60 came out metastable or at or beyond a band's edge. Against 18 measured binding energies HSE06 missed by 0.21 eV on average and by at most 0.74, nearly always binding too strongly. Other functionals' values weren't checked against measurements. Levels in wide-gap oxides and nitrides are probably less sure, since they move with the share of exact exchange. The large cell moved about 95% of r²SCAN's levels and bindings by 0.09 eV or less, though it tends to move a layered host's further. Searching 61 defects again, with three times the random moves, found a lower state in HSE06 for 5 of them, by 0.2 to 0.5 eV, and at 7 of 183 stable charges.", "definitions": "The two parts are nearest neighbours of their kinds of site, and an interstitial lies beside its partner or on an atom beside it. A binding energy is the separate parts' energy less the pair's, so it's positive where they attract. At a fixed charge the parts share it in the cheapest way that their counted states allow, which may leave a hole (h⁺) or an electron (e⁻) to the crystal. At a given Fermi level each has its own stable charge, and electrons come and go at that level. A neutral defect is the lowest of its neutral state and its charged ones with their carriers given to the crystal, at the band's edge or self-trapped. Each charge has the lowest sites, shape and spin that were found for it, so a level may join states on unlike sites. Levels are thermodynamic. Stable charges, structures and unlabelled values are HSE06's. A level at or just beyond an edge is of a localised state, and may lie inside the real gap, above all where HSE06's is too narrow. Another functional's values are for the same charges, from its own valence band, and may lie outside its own gap. They're left out where no such state was obtained in it, or its lowest isn't counted. A state isn't counted if a carrier has over 30% of its weight spread on the far half of the atoms, so shallow, hydrogen-like levels are missing, and such a donor or acceptor shows as charged across the gap. Nor is one in which the host breaks down at an extreme charge, by joining its anions with more holes than the parts bring or by further atoms leaving their sites, though most that have a milder charge's shape do count, as do most pairs with v_O at +2. Such states weren't searched in full. A state's energy is its cell's less the perfect cell's, with its electrons exchanged at the valence band's top and no reservoir for its atoms. Its nearest atoms are in Å from its middle. An atom's moment is the spin in its share of the cell, which can be a neighbour's dangling bond's. A small v is a vacancy.", "notes_with_values_in_HSE06_unless_they_name_another_method": ["Some of these results are doubtful; see the notes after them."], "band_gap_eV": {"HSE06": 5.69, "PBE0": 6.45, "r2SCAN": 4.59}, "binding_energies": {"at_fixed_charge": [{"reaction": "Ba_Hf(+1) + Sc_Hf(-1) → Ba_Hf–Sc_Hf(0)", "binding_eV": {"HSE06": 0.98, "r2SCAN": 0.94}}, {"reaction": "Ba_Hf(0) + Sc_Hf(-1) → Ba_Hf–Sc_Hf(-1)", "binding_eV": {"HSE06": 0.86, "PBE0": 0.87, "r2SCAN": 0.83, "r2SCAN_in_the_large_cell": 0.82}}, {"reaction": "Ba_Hf(-2) + Sc_Hf(-1) → Ba_Hf–Sc_Hf(-3)", "binding_eV": {"HSE06": -0.21, "PBE0": -0.21, "r2SCAN": -0.2, "r2SCAN_in_the_large_cell": -0.23}}], "by_fermi_level_in_HSE06": [{"fermi_level": "the host's own trapped hole's", "reaction": "Ba_Hf(+1) + Sc_Hf(+1) + 2 e⁻ → Ba_Hf–Sc_Hf(0)", "doubt": "Undecided, since in HSE06 it would move by -0.6 eV with the rearranged states that aren't counted.", "binding_eV": {"HSE06": 0.37}}, {"fermi_level": "mid-gap", "reaction": "Ba_Hf(-2) + Sc_Hf(-1) → Ba_Hf–Sc_Hf(-3)", "binding_eV": {"HSE06": -0.21}}, {"fermi_level": "the conduction band's bottom", "reaction": "Ba_Hf(-2) + Sc_Hf(-1) → Ba_Hf–Sc_Hf(-3)", "binding_eV": {"HSE06": -0.21}}], "between_neutral_defects_in_HSE06": {"binding_eV": {"HSE06": 1.14}, "with_their_carriers_in_the_crystal": []}, "further_apart_in_r2SCAN": {"charge": -3, "about": "Some pairings beyond nearest neighbours, on the nearest pair's kinds of site, each relaxed once at its spin, with no search. A negative energy means that it's bound more strongly.", "pairings": [{"sites_apart_Å": 4.54, "energy_above_the_nearest_pair_eV": {"r2SCAN": 0.03}}]}}, "stable_charges_in_HSE06": [0, -1, -3], "charge_transition_levels": [{"transition": "(0/-1)", "above_valence_band_eV": {"HSE06": 0.83, "PBE0": 1.22, "r2SCAN": 0.25, "r2SCAN_in_the_large_cell": 0.26}, "below_conduction_band_in_HSE06_eV": 4.85}, {"transition": "(-1/-3)", "above_valence_band_eV": {"HSE06": 2.1, "PBE0": 2.49, "r2SCAN": 1.31, "r2SCAN_in_the_large_cell": 1.33}, "below_conduction_band_in_HSE06_eV": 3.58}], "levels_of_metastable_charges_between": [{"transition": "(-1/-2)", "above_valence_band_eV": {"HSE06": 2.12, "PBE0": 2.51, "r2SCAN": 1.19, "r2SCAN_in_the_large_cell": 1.22}, "below_conduction_band_in_HSE06_eV": 3.57}, {"transition": "(-2/-3)", "above_valence_band_eV": {"HSE06": 2.09, "PBE0": 2.48, "r2SCAN": 1.42, "r2SCAN_in_the_large_cell": 1.45}, "below_conduction_band_in_HSE06_eV": 3.6}], "parts_alone": {"Ba_Hf": {"stable_charges_in_HSE06": [1, 0, -2], "charge_transition_levels": [{"transition": "(+1/0)", "above_valence_band_eV": {"HSE06": 0.71, "r2SCAN": 0.14}, "below_conduction_band_in_HSE06_eV": 4.97}, {"transition": "(0/-2)", "above_valence_band_eV": {"HSE06": 1.57, "PBE0": 1.95, "r2SCAN": 0.79, "r2SCAN_in_the_large_cell": 0.81}, "below_conduction_band_in_HSE06_eV": 4.12}], "levels_of_metastable_charges_between": [{"transition": "(0/-1)", "above_valence_band_eV": {"HSE06": 1.62, "PBE0": 2.01, "r2SCAN": 0.71, "r2SCAN_in_the_large_cell": 0.7}, "below_conduction_band_in_HSE06_eV": 4.06}, {"transition": "(-1/-2)", "above_valence_band_eV": {"HSE06": 1.51, "PBE0": 1.89, "r2SCAN": 0.88, "r2SCAN_in_the_large_cell": 0.92}, "below_conduction_band_in_HSE06_eV": 4.18}]}, "Sc_Hf": {"stable_charges_in_HSE06": [1, 0, -1], "charge_transition_levels": [{"transition": "(+1/0)", "above_valence_band_eV": {"HSE06": 0.27, "PBE0": 0.65}, "below_conduction_band_in_HSE06_eV": 5.42}, {"transition": "(0/-1)", "above_valence_band_eV": {"HSE06": 0.56, "PBE0": 0.94}, "below_conduction_band_in_HSE06_eV": 5.13}]}}, "states": [{"method": "HSE06", "charge": 0, "stable_for_fermi_levels_eV": [0.0, 0.83], "net_spin_μB": 1, "structure": "One O lies between the sites, with 1 O at 1.45 Å, 1 Sc at 2.07 Å, 2 Hf at 2.12 to 2.79 Å and 1 Ba at 2.68 Å. One Sc lies 0.42 Å from a 7-fold site of Hf, with 7 O at 1.98 to 2.77 Å. One Ba lies 0.58 Å from a 7-fold site of Hf, with 8 O at 2.38 to 3.00 Å. A 3-fold site of O is empty, 1.17 Å from the O, 2.40 Å from the Sc and 1.54 Å from the Ba. Its largest moments, in μB, are 0.70 on O and 0.22 on O.", "energy_eV": {"HSE06": 23364.265}, "of_which_Kumagai_Oba_correction_eV": 0, "nearest_atoms": ["O -0.82 0.06 -0.63", "Sc -0.94 -1.51 0.71", "Ba 1.50 1.12 0.18", "O -2.10 0.01 -1.29", "O 0.92 -2.19 0.71", "O -2.08 -2.82 1.70", "O -0.05 -0.42 2.24", "Hf -0.48 1.07 -2.46", "O -1.63 -2.63 -0.97", "O -2.52 -0.08 1.47", "O 2.82 -0.24 1.61", "O 0.91 3.42 0.52", "O 1.18 2.04 -2.16", "O 3.15 -0.27 -1.21", "O -1.54 2.57 -1.00", "O 3.10 2.52 1.76", "O 0.69 -0.54 -2.88", "Hf -3.14 1.44 0.06", "O 3.60 2.58 -1.05", "O 0.25 5.51 -0.22"], "next_state_found": {"method": "HSE06", "higher_by_eV": {"HSE06": 0.09}, "net_spin_μB": 1, "structure": "One O lies between the sites, with 1 O at 1.45 Å, 1 Sc at 2.06 Å, 2 Hf at 2.11 to 2.78 Å and 1 Ba at 2.70 Å. One Sc lies 0.42 Å from a 7-fold site of Hf, with 7 O at 2.00 to 2.78 Å. One Ba lies 0.59 Å from a 7-fold site of Hf, with 9 O at 2.36 to 3.26 Å. A 3-fold site of O is empty, 1.17 Å from the O, 2.39 Å from the Sc and 1.55 Å from the Ba. Its largest moments, in μB, are 0.61 on O and 0.32 on O."}}, {"method": "HSE06", "charge": -1, "stable_for_fermi_levels_eV": [0.83, 2.1], "net_spin_μB": 0, "structure": "One O lies between the sites, with 1 O at 1.44 Å, 1 Sc at 2.06 Å, 2 Hf at 2.12 to 2.77 Å and 1 Ba at 2.67 Å. One Sc lies 0.43 Å from a 7-fold site of Hf, with 7 O at 1.98 to 2.79 Å. One Ba lies 0.62 Å from a 7-fold site of Hf, with 9 O at 2.35 to 3.33 Å. A 3-fold site of O is empty, 1.21 Å from the O, 2.41 Å from the Sc and 1.49 Å from the Ba.", "energy_eV": {"HSE06": 23365.097}, "of_which_Kumagai_Oba_correction_eV": 0.205, "nearest_atoms": ["O -0.84 0.06 -0.63", "Sc -0.93 -1.49 0.73", "Ba 1.50 1.07 0.16", "O -2.12 0.03 -1.29", "O 0.93 -2.16 0.71", "O -2.06 -2.81 1.71", "O -0.04 -0.40 2.26", "Hf -0.48 1.11 -2.44", "O -1.62 -2.61 -0.96", "O -2.50 -0.07 1.48", "O 0.82 3.25 0.74", "O 2.84 -0.23 1.64", "O 1.19 2.07 -2.17", "O 3.21 -0.27 -1.22", "O -1.52 2.58 -1.00", "O 3.16 2.53 1.77", "Hf -3.11 1.47 0.07", "O 0.71 -0.52 -2.86", "O 3.61 2.60 -1.06"], "next_state_found": {"method": "HSE06", "higher_by_eV": {"HSE06": 0.26}, "net_spin_μB": 0, "structure": "One O lies between the sites, with 1 O at 1.44 Å, 2 Hf at 2.07 to 2.79 Å, 1 Sc at 2.12 Å and 1 Ba at 2.68 Å. One Ba lies 0.59 Å from a 7-fold site of Hf, with 9 O at 2.35 to 3.37 Å. One Sc lies 0.35 Å from a 7-fold site of Hf, with 7 O at 1.94 to 2.44 Å. A 3-fold site of O is empty, 1.22 Å from the O, 1.49 Å from the Ba and 2.46 Å from the Sc."}}, {"method": "HSE06", "charge": -2, "stable_for_fermi_levels_eV": null, "net_spin_μB": 1, "structure": "One Sc lies on a 7-fold site of Hf, with 7 O at 2.01 to 2.80 Å. One Ba lies 0.44 Å from a 7-fold site of Hf, with 8 O at 2.36 to 3.22 Å. Those two atoms are 3.66 Å apart. Of the host's other atoms, these have drawn together: O–Hf from 3.57 to 2.80 Å. Its largest moments, in μB, are 0.51 on O and 0.45 on O.", "energy_eV": {"HSE06": 23367.216}, "of_which_Kumagai_Oba_correction_eV": 0.606}, {"method": "HSE06", "charge": -3, "stable_for_fermi_levels_eV": [2.1, 5.69], "net_spin_μB": 0, "structure": "One Sc lies on a 7-fold site of Hf, with 7 O at 1.93 to 2.73 Å. One Ba lies on a 7-fold site of Hf, with 7 O at 2.35 to 2.64 Å. Those two atoms are 3.71 Å apart.", "energy_eV": {"HSE06": 23369.305}, "of_which_Kumagai_Oba_correction_eV": 1.206, "nearest_atoms": ["Sc -1.36 -1.24 0.20", "Ba 1.36 1.24 -0.20", "O -0.78 0.39 -0.65", "O 0.46 -2.17 0.40", "O -0.56 -0.47 2.04", "O -2.05 -2.60 -1.31", "O -2.49 -2.74 1.34", "O -2.98 -0.04 1.14", "O 0.38 3.31 0.43", "O 2.42 -0.25 1.36", "O 0.69 2.11 -2.48", "O 2.83 -0.29 -1.59", "O 2.77 2.60 1.49", "O 3.24 2.65 -1.42", "O -2.85 -0.01 -1.73"], "next_state_found": {"method": "HSE06", "higher_by_eV": {"HSE06": 0.1}, "net_spin_μB": 0, "structure": "One Ba lies on a 7-fold site of Hf, with 7 O at 2.34 to 2.58 Å. One Sc lies on a 7-fold site of Hf, with 7 O at 2.05 to 2.41 Å. Those two atoms are 3.97 Å apart."}}], "search": {"charges_tried": [-5, -4, -3, -2, -1, 0, 1], "r2SCAN_relaxations_in_the_small_cell": 350, "r2SCAN_relaxations_in_the_main_cell": 38, "HSE06_relaxations": 35}, "host_crystal": {"lattice": "relaxed in r²SCAN", "primitive_cell_Å": ["5.1140 0.0000 -0.0063", "0.0000 5.1815 0.0000", "-0.8642 0.0000 5.2243"], "atoms_Å": ["Hf 0.8923 0.2168 1.5230", "Hf 3.3574 4.9648 3.6950", "Hf 3.7896 2.8075 1.0828", "Hf 0.4602 2.3740 4.1351", "O -0.1845 3.8465 2.7241", "O 4.4343 1.3350 2.4938", "O 4.0022 1.2557 5.1060", "O 0.2476 3.9258 0.1120", "O 1.6318 0.8613 3.4243", "O 2.6180 4.3202 1.7937", "O 2.1859 3.4521 4.4058", "O 2.0639 1.7294 0.8121"], "static_permittivity_in_r2SCAN_xx_yy_zz": [19.8, 18.3, 15.0], "supercells": {"small": {"atoms": 96, "nearest_image_Å": 10.6}, "main": {"atoms": 144, "nearest_image_Å": 12.4, "matrix": [[-1, 2, -1], [1, 2, 1], [2, -1, -1]], "k_point": [0.23, -0.23, -0.208]}, "large": {"atoms": 288, "nearest_image_Å": 15.9}}}, "notes_on_the_results": {"notes_with_values_in_HSE06_unless_they_name_another_method": ["Ba_Hf–Sc_Hf(0) has more of the host's atoms off their sites than at -3, so its further carriers may be held by the rearranged host as much as by the defect.", "Ba_Hf–Sc_Hf(-1) has more of the host's atoms off their sites than at -3, so its further carriers may be held by the rearranged host as much as by the defect.", "Ba_Hf–Sc_Hf(+1) has a state in which atoms of the host have joined or left their sites to take the further holes, which isn't counted. It would lie under the less positive charges for a Fermi level below 1.04 eV.", "Ba_Hf(+1) has more of the host's atoms off their sites than at -2, so its further carriers may be held by the rearranged host as much as by the defect.", "Ba_Hf(+1) wasn't searched in full, and its shape wasn't carried to further charges or to pairs, so a pair's binding against it may be too weak.", "Ba_Hf(0) has more of the host's atoms off their sites than at -2, so its further carriers may be held by the rearranged host as much as by the defect.", "Ba_Hf(+2) has a state in which atoms of the host have joined or left their sites to take the further holes, which isn't counted. It would lie under the less positive charges for a Fermi level below 0.75 eV.", "Sc_Hf(+1) has a state in which atoms of the host have joined or left their sites to take the further holes, which isn't counted. It would lie under the less positive charges for a Fermi level below 0.90 eV. The state that is given lies 0.98 eV above it.", "Sc_Hf(+2) has a state in which atoms of the host have joined or left their sites to take the further holes, which isn't counted. It would lie under the less positive charges for a Fermi level below 0.68 eV.", "In HSE06 the host traps a hole by itself, 0.10 eV from the band's edge, so a further one that a defect holds no more than 0.05 eV deeper isn't counted."]}, "run_times": ["search of many r²SCAN relaxations, four at a time, in the small cell, 10 runs (96 atoms): 1,639 to 4,646 s each on 16 vCPUs (AMD EPYC, Intel Xeon).", "r²SCAN relaxation, in the main cell, 40 runs: 79 to 568 s each on 8 vCPUs (AMD EPYC, Intel Xeon).", "HSE06 band edges, in the primitive cell (12 atoms): 17 s on 32 vCPUs (AMD EPYC).", "r²SCAN band edges, in the primitive cell, 2 runs (12 atoms): 8 to 42 s each on 32 vCPUs (AMD EPYC).", "HSE06 relaxation, in the main cell, 36 runs: 7 to 61 s each on one H100.", "r²SCAN relaxation, in the large cell: 94 s on 32 vCPUs (AMD EPYC).", "r²SCAN relaxation, in the large cell, 4 runs: 7 to 15 s each on one H100.", "PBE0 relaxation, in the main cell, 5 runs: 6 to 11 s each on one H100.", "PBE0 band edges, in the primitive cell (12 atoms): 15 s on 32 vCPUs (AMD EPYC)."]}